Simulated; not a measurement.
{"formula": "Sm2ThS5", "space_group": "Pnma", "property": "dielectric response", "method": {"name": "r²SCAN perturbation theory, at 0 K", "program": "our DFT code", "known_error": "In our tests against measurements, in r²SCAN, electronic permittivities of main-group and closed-shell compounds were typically 4% too high (65 crystals), and static ones from 20 to 40 were 16% off (20, mostly measured at room temperature), but no tested crystal had 4f in the core without being an oxide."}, "notes": ["The indices and the reflectance, at normal incidence, hold well below the gap and above the vibrations, and the polarisability is by Clausius and Mossotti's relation. A single permittivity is a mean over directions, and the single index and the reflectance follow from the mean electronic permittivity. The principal indices are listed lowest first, and the birefringence is their spread.", "Tensors have x along a and y in the plane of a and b, and a Born tensor is that of the atom at its site's listed position, with a row for each direction of the field. An element's sites are numbered in the structure's order.", "The listed frequencies are harmonic, at Γ and transverse, with each degenerate set given once. Stability away from Γ wasn't calculated.", "The values leave out spin–orbit coupling.", "The remaining notes are on the crystal's structure and ground state.", "Sm is calculated as trivalent, with its 4f electrons held in the core, so their moment and levels are left out. Its PAW file is pslibrary's, regenerated with an added f projector that was set by agreement with VASP.", "Sm's empty 4f level may really lie below the conduction band, and narrow the gap.", "The gap in r²SCAN is typically 20 to 30% too narrow, by our tests.", "The ground state's values with spin–orbit coupling are our DFT code's without it, plus the changes that VASP finds in r²SCAN, since our DFT code can't add it with our PAW files that hold 4f electrons in the core."], "values": {"static_permittivity": 20.3, "electronic_permittivity": 7.38, "ionic_permittivity": 12.9, "refractive_index": 2.72, "principal_refractive_indices": [2.696, 2.725, 2.731], "birefringence": 0.034, "reflectance_below_the_gap": 0.213, "electronic_polarisability_Å3_per_formula_unit": 30.0, "static_permittivity_tensor": [[19.8, 0, 0], [0, 23.2, 0], [0, 0, 17.9]], "electronic_permittivity_tensor": [[7.42, 0, 0], [0, 7.46, 0], [0, 0, 7.27]], "born_charges_e": [{"site": "Sm", "mean": 4.06, "tensor": [[3.94, -0.09, 0.36], [0.1, 4.18, 0.21], [0.13, 0.26, 4.06]]}, {"site": "Th", "mean": 5.27, "tensor": [[5.51, 0, -0.2], [0, 5.5, 0], [0.15, 0, 4.81]]}, {"site": "S1", "mean": -2.76, "tensor": [[-2.79, 0, -0.16], [0, -2.89, 0], [0.09, 0, -2.61]]}, {"site": "S2", "mean": -2.71, "tensor": [[-2.39, 0, -0.18], [0, -2.78, 0], [-0.28, 0, -2.97]]}, {"site": "S3", "mean": -2.67, "tensor": [[-3.05, 0, -0.01], [0, -2.67, 0], [-0.11, 0, -2.28]]}, {"site": "S4", "mean": -2.63, "tensor": [[-2.58, 0.06, -0.57], [0.06, -2.76, 0.44], [-0.46, 0.36, -2.54]]}], "infrared_active_frequencies_cm-1": [68, 69, 70, 85, 98, 107, 114, 114, 120, 125, 150, 153, 163, 166, 167, 179, 188, 190, 192, 209, 210, 225, 235, 236, 237, 244, 260, 263, 274, 282, 292, 300, 327, 339, 346], "permittivity_that_each_adds": [0.0, 0.98, 0.18, 0.0, 0.09, 0.07, 0.08, 0.0, 0.09, 0.02, 0.11, 1.3, 2.91, 1.56, 1.58, 0.42, 1.0, 0.17, 0.13, 0.0, 0.78, 0.33, 0.05, 0.15, 0.34, 0.06, 0.06, 0.0, 0.11, 0.2, 0.03, 0.04, 0.06, 0.0, 0.02], "other_optical_frequencies_cm-1": [55, 56, 57, 60, 62, 64, 75, 77, 79, 80, 85, 86, 88, 90, 91, 98, 100, 121, 123, 123, 133, 138, 144, 150, 152, 156, 165, 167, 168, 174, 175, 185, 188, 191, 206, 214, 215, 217, 232, 236, 237, 240, 240, 245, 250, 267, 274, 276, 285, 285, 288, 294, 297, 304, 310, 310, 322, 335], "highest_polar_longitudinal_frequency_cm-1": 351}, "structure": {"cell": {"a": 12.027, "b": 8.163, "c": 7.53}, "sites": [["Sm", "8d", 0.1791, 0.0013, 0.0139], ["Th", "4c", 0.4911, 0.25, 0.0777], ["S", "4c", 0.2179, 0.25, 0.2958], ["S", "4c", 0.3145, 0.25, 0.8246], ["S", "4c", 0.4993, 0.25, 0.4613], ["S", "8d", 0.1034, 0.0435, 0.6603]], "relaxed_in": "r²SCAN", "starting_structure": "a calculated one from the Materials Project"}, "ground_state": {"method": "r²SCAN", "program": "our DFT code", "energy_above_hull_meV_per_atom": 9, "magnetic_order_without_4f_moments": "none"}, "notes_on_the_results": {"notes": ["Of the 12.9 that the ions add to the mean permittivity, 2.91 comes from the vibration at 163 cm⁻¹ (kinetic energy 79% S and 18% Sm), 1.58 from that at 167 cm⁻¹ (92% S) and 1.56 from that at 166 cm⁻¹ (90% S). The lowest vibration that adds 0.1 or more is at 69 cm⁻¹ (64% Sm and 31% Th), and adds 0.98. The polar vibrations' mean frequency, weighted by what each adds and taken over inverse squares, is 141 cm⁻¹.", "The lowest optical vibration's kinetic energy is 74% Sm, 14% S and 12% Th, and the highest one's 100% S.", "The structure's symmetry forbids piezoelectricity."]}, "run_times": {"this_property": ["Our DFT code, r²SCAN DFPT Γ-point phonons, permittivity and Born charges with their ground state (32 atoms, 24 k-points, 144-point k-mesh for the field's response in a reduced basis): 34 min on 16 vCPUs (Intel Xeon)."]}}